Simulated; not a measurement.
{"formula": "MgPt6Sn", "space_group": "P4/mmm", "property": "electric field gradients and quadrupole couplings", "method": {"name": "r²SCAN", "program": "dft", "known_error": "These runs use's own PAW data, which differ from the ground state's."}, "notes": ["The gradients are for atoms at rest. Vzz is the tensor's principal value of largest size. A coupling is the size of eQVzz/h, for the isotope's tabulated quadrupole moment Q (Stone, IAEA, INDC(NDS)-0833, 2021). A site's number counts its element's sites in the structure's order.", "Spin–orbit coupling is left out, which can move the gradients at and beside Pt and Sn. In our tests it moved some heavy elements' by next to nothing, and Bi's in Bi₂Se₃ by over half."], "caution": "Some of these results are doubtful; see the notes after them.", "structure": {"cell": {"a": 3.974, "c": 7.96}, "sites": [["Mg", "1a", 0, 0, 0], ["Pt", "1c", 0.5, 0.5, 0], ["Pt", "1d", 0.5, 0.5, 0.5], ["Pt", "4i", 0, 0.5, 0.2436], ["Sn", "1b", 0, 0, 0.5]], "relaxed_in": "r²SCAN", "starting_structure": "a calculated one from the Open Quantum Materials Database"}, "values": {"sites": {"Mg": {"Vzz_1e21_V_per_m2": -0.02}, "Pt1": {"Vzz_1e21_V_per_m2": -6.48, "asymmetry": 0.0, "Vzz_axis": "along c"}, "Pt2": {"Vzz_1e21_V_per_m2": -13.4, "asymmetry": 0.0, "Vzz_axis": "along c"}, "Pt3": {"Vzz_1e21_V_per_m2": -10.7, "asymmetry": 0.13, "Vzz_axis": "at right angles to c"}, "Sn": {"Vzz_1e21_V_per_m2": 1.72, "asymmetry": 0.0}}}, "ground_state": {"method": "r²SCAN", "program": "dft", "energy_above_hull_meV_per_atom": 0, "magnetic_order": "none"}, "notes_on_the_results": {"notes": ["By Löwdin's projections in the DFT code, Pt1's d orbitals hold 9.05 electrons, and dxy + dx²−y² − (dxz + dyz)/2 − dz² is +0.16, with z along the axis of Vzz; Pt2's d orbitals hold 9.06 electrons, and dxy + dx²−y² − (dxz + dyz)/2 − dz² is +0.02, with z along the axis of Vzz; Pt3's d orbitals hold 9.06 electrons, and dxy + dx²−y² − (dxz + dyz)/2 − dz² is +0.10, with z along the axis of Vzz. These counts move charge from anions to cations, so they compare only between sites with like neighbours, and to about 0.03 electron. A positive imbalance makes Vzz more positive, but uneven p orbitals, which aren't counted, often outweigh it.", "The gradient at Pt1, Pt2 and Pt3 is what is left of large parts that cancel.", "At Mg and Sn, a coarser mesh of k-points may change the gradient by up to a quarter, or by 0.04 × 10²¹ V/m² where it is small.", "We haven't compared a gradient at Pt1, Pt2 and Pt3 with measurement, so the known error doesn't cover it.", "At Mg the asymmetry comes out as 0.00, and 25Mg's coupling and highest NQR line as 0.116 and 0.035 MHz. Only Vzz is given as a value, and it shows only that the gradient is near zero, since in a metal so small a one may be mostly the k-mesh's noise."]}, "run_times": {"this_property": ["r²SCAN single point with electric field gradients (8 atoms, 3,150 k-points): 61 s on 4 vCPUs (Intel Xeon).", "r²SCAN single point with electric field gradients on a coarser k-mesh as a check (8 atoms, 1,440 k-points): 27 s on 4 vCPUs (Intel Xeon).", "r²SCAN single point (8 atoms, 810 k-points): 28 s on 4 vCPUs (AMD EPYC).", "Together these used 7.7 vCPU-minutes."]}}